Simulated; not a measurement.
{"formula": "V2O3", "space_group": "P1", "property": "electric field gradients and quadrupole couplings", "method": {"name": "r²SCAN+U (U = 1 eV on V)", "program": "dft", "known_error": "In our tests on 74 crystals, none a known magnet or with a U, 83 quadrupole couplings lay typically 10% from the measured ones, but small ones can be far off, and in four salts with nearly degenerate d orbitals Fe's Mössbauer splittings were mostly 1.6 to 3 times too large."}, "notes": ["The gradients are for atoms at rest. Vzz is the tensor's principal value of largest size. A coupling is the size of eQVzz/h, for the isotope's tabulated quadrupole moment Q (Stone, IAEA, INDC(NDS)-0833, 2021). A site's number counts its element's sites in the structure's order.", "The gradients are those of the magnetic state, whose order, uneven filling of the orbitals or slight distortion can give a site a gradient or an asymmetry that the structure's symmetry forbids. Where it makes a site's atoms differ, the largest is given. An NQR line leaves out the hyperfine field of that order, which would split it.", "The remaining notes are on the crystal's structure and ground state.", "In our tests on oxides, the gap in r²SCAN with a U missed measured ones by 0.5 eV on average, and was about as often too wide as too narrow.", "r²SCAN+U can choose the wrong magnetic order, or give one to a crystal that really has none.", "With a U, an order of the d orbitals can distort a crystal far more than it really does."], "caution": "Some of these results are doubtful; see the notes after them.", "structure": {"cell": {"a": 2.984, "b": 5.089, "c": 7.014, "alpha": 94.64, "beta": 102.21, "gamma": 90.37}, "sites": [["V", "1a", 0, 0, 0], ["V", "1a", 0.153, 0.4278, 0.324], ["V", "1a", 0.4472, 0.4882, 0.914], ["V", "1a", 0.7965, 0.9592, 0.5875], ["O", "1a", 0.0299, 0.6508, 0.0884], ["O", "1a", 0.2155, 0.1115, 0.4521], ["O", "1a", 0.4048, 0.8348, 0.8028], ["O", "1a", 0.5562, 0.2244, 0.1262], ["O", "1a", 0.7125, 0.6168, 0.4533], ["O", "1a", 0.8945, 0.2654, 0.8008]], "relaxed_in": "r²SCAN+U (U = 1 eV on V)", "starting_structure": "a calculated one from the Open Quantum Materials Database"}, "values": {"sites": {"V1": {"Vzz_1e21_V_per_m2": 6.74, "asymmetry": 0.58, "Vzz_axis": "at 84° to its shortest bond (to O)", "isotope": "51V", "quadrupole_coupling_size_MHz": 8.47, "highest_NQR_line_MHz": 1.75}, "V2": {"Vzz_1e21_V_per_m2": -5.81, "asymmetry": 0.84, "Vzz_axis": "at 90° to its shortest bond (to O)", "isotope": "51V", "quadrupole_coupling_size_MHz": 7.31, "highest_NQR_line_MHz": 1.45}, "V3": {"Vzz_1e21_V_per_m2": 8.23, "asymmetry": 0.95, "Vzz_axis": "at 55° to its shortest bond (to O)", "isotope": "51V", "quadrupole_coupling_size_MHz": 10.4, "highest_NQR_line_MHz": 2.0}, "V4": {"Vzz_1e21_V_per_m2": 5.75, "asymmetry": 0.85, "Vzz_axis": "at 90° to its shortest bond (to O)", "isotope": "51V", "quadrupole_coupling_size_MHz": 7.24, "highest_NQR_line_MHz": 1.43}, "O1": {"Vzz_1e21_V_per_m2": 2.32, "asymmetry": 0.48, "isotope": "17O", "quadrupole_coupling_size_MHz": 1.44, "highest_NQR_line_MHz": 0.414}, "O2": {"Vzz_1e21_V_per_m2": 2.2, "asymmetry": 1.0, "isotope": "17O", "quadrupole_coupling_size_MHz": 1.36, "highest_NQR_line_MHz": 0.361}, "O3": {"Vzz_1e21_V_per_m2": -2.5, "asymmetry": 0.65, "isotope": "17O", "quadrupole_coupling_size_MHz": 1.55, "highest_NQR_line_MHz": 0.435}, "O4": {"Vzz_1e21_V_per_m2": -1.9, "asymmetry": 0.45, "isotope": "17O", "quadrupole_coupling_size_MHz": 1.18, "highest_NQR_line_MHz": 0.341}, "O5": {"Vzz_1e21_V_per_m2": -2.27, "asymmetry": 0.59, "isotope": "17O", "quadrupole_coupling_size_MHz": 1.4, "highest_NQR_line_MHz": 0.398}, "O6": {"Vzz_1e21_V_per_m2": 2.57, "asymmetry": 0.84, "isotope": "17O", "quadrupole_coupling_size_MHz": 1.59, "highest_NQR_line_MHz": 0.432}}}, "ground_state": {"method": "r²SCAN+U", "program": "dft", "energy_above_hull_meV_per_atom": 60, "magnetic_order": "antiferromagnetic", "kind_of_order_is_decided_in_this_method": false}, "notes_on_the_results": {"notes": ["By Löwdin's projections, V1's d orbitals hold 3.33 electrons, and dxy + dx²−y² − (dxz + dyz)/2 − dz² is +0.23, with z along the axis of Vzz; V2's d orbitals hold 3.29 electrons, and dxy + dx²−y² − (dxz + dyz)/2 − dz² is −0.47, with z along the axis of Vzz; V3's d orbitals hold 3.30 electrons, and dxy + dx²−y² − (dxz + dyz)/2 − dz² is +0.37, with z along the axis of Vzz. These counts move charge from anions to cations, so they compare only between sites with like neighbours, and to about 0.03 electron. A positive imbalance makes Vzz more positive, but uneven p orbitals, which aren't counted, often outweigh it.", "Where the asymmetry is near 1, Vzz's sign and axis say little.", "The remaining notes are on the crystal's structure and ground state.", "The crystal's structure is within 0.1 Å of space group Cm.", "The crystal's relaxation began in space group Cm with 10 atoms in the primitive cell, and didn't keep that symmetry.", "The crystal lies 60 meV per atom above another structure of this formula, a measured one (COD 1532125) in space group C2/c.", "The magnetic order is undecided, since the lowest states are too close to rank with confidence.", "In rougher runs, whose k-points may differ, another magnetic order lies level with the one that is given, and has a gap in r²SCAN+U that is about 0.4 eV narrower.", "Against the structure on which the magnetic orders were first compared, the lowest one's relaxation strains the crystal by up to 1.6% and shifts atoms by up to 0.06 Å.", "The electrons with a U may settle in several states, and this is the lowest that a search found in this cell."]}, "run_times": {"this_property": ["r²SCAN+U single point with electric field gradients (20 atoms, 192 k-points, spin-polarised): 96 s on 16 vCPUs (AMD EPYC).", "r²SCAN+U single point (20 atoms, 192 k-points, spin-polarised): 2.0 min on 16 vCPUs (AMD EPYC).", "Together these used 58 vCPU-minutes."]}}